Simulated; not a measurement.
{"formula": "CsSnPS4", "space_group": "Pnma", "property": "effective masses", "method": {"name": "r²SCAN+rVV10 without spin–orbit coupling or phonons, as the bare bands' conductivity masses, averaged over each edge's carriers at 300 K", "program": "The DFT code and BoltzTraP2 26.3.1", "known_error": "In our tests against HSE06 with spin–orbit coupling, r²SCAN's mean masses were 8% off for the electrons of 12 semiconductors and 13% off for the holes of nine, which were mostly too light."}, "notes": ["A carrier's mass is the harmonic mean over directions.", "The distance to the next band is the least at one k-point, among the states within 0.1 eV of the edge.", "Spin–orbit coupling on its heavy atoms can change the masses markedly.", "Spin–orbit coupling splits a degenerate valence top, and can make the holes' density-of-states mass lighter.", "Values are capped at 50 mₑ. A heavier mass is only rough, and the interpolation's noise can make it far too light.", "Coordinates of k are in the reciprocal axes of the conventional cell.", "The remaining notes are on the crystal's structure and ground state.", "The gap in r²SCAN+rVV10 is typically 20 to 30% too narrow, by our tests."], "caution": "The crystal's structure or ground state is in some doubt; see the notes after the results.", "structure": {"cell": {"a": 18.311, "b": 6.667, "c": 6.194}, "sites": [["Cs", "4c", 0.204, 0.25, 0.1156], ["Sn", "4c", 0.5009, 0.25, 0.7867], ["P", "4c", 0.4043, 0.25, 0.3093], ["S", "4c", 0.0169, 0.25, 0.1445], ["S", "4c", 0.3522, 0.25, 0.5955], ["S", "8d", 0.1217, 0.4992, 0.6351]], "relaxed_in": "r²SCAN+rVV10", "starting_structure": "a calculated one from the Materials Project"}, "values": {"electron_mass_mₑ": 0.86, "electron_masses_by_direction_mₑ": {"along c": 0.35, "along b": 1.9, "along a": 7.3}, "electron_density_of_states_mass_mₑ": 2.3, "effective_density_of_conduction_states_at_300_K_per_cm3": 8.9e+19, "conduction_bottom_at": "zone-boundary point k = (0, 0, 0.5)", "distance_to_the_next_conduction_band_eV": 0.0, "hole_mass_mₑ": 1.2, "hole_masses_by_direction_mₑ": {"along c": 0.49, "along b": 2.1, "along a": "over 50"}, "hole_density_of_states_mass_mₑ": 3.9, "effective_density_of_valence_states_at_300_K_per_cm3": 2e+20, "valence_top_at": "near k = (0.44, 0.22, 0.5)", "distance_to_the_next_valence_band_eV": 0.0}, "ground_state": {"method": "r²SCAN+rVV10", "program": "dft", "energy_above_hull_meV_per_atom": 16, "magnetic_order": "none"}, "notes_on_the_results": {"notes": ["Two bands meet at the conduction bottom.", "Holes, whose edge lies at a point near k = (0.44, 0.22, 0.5): 0.49 mₑ along c, 2.14 along b and 110 along a, with a harmonic mean of 1.18. Their density-of-states mass, with all bands and valleys, is 3.92 mₑ. Two bands meet at the edge.", "The remaining notes are on the crystal's structure and ground state.", "The crystal's relaxation moved far from the starting structure."]}, "run_times": {"this_property": ["r²SCAN+rVV10 single point with band energies, 6 runs (28 atoms, 12 k-points): from 16 s (bands at 22 k-points) to 77 s (bands at 320 k-points) on 16 vCPUs (AMD EPYC), summing to 4.7 min.", "r²SCAN+rVV10 single point with band energies (28 atoms, 12 k-points, bands at 2 k-points): 18 s on 4 vCPUs (AMD EPYC).", "BoltzTraP2, band interpolation and Boltzmann transport (28 atoms, 12 bands, 533 irreducible k-points): 8 s on 4 vCPUs (AMD EPYC).", "Together these used 76 vCPU-minutes."]}}